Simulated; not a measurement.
{"formula": "Ni7Pd2As2", "space_group": "P-1", "property": "relaxed structure and formation energy", "method": {"name": "r²SCAN", "program": "dft", "known_error": "On magnetic metals in our tests, it missed measured formation enthalpies by 0.08 eV per atom and volumes by 2% on average. Its competing phases and elements may have used any of our builds. Put on one zero, their energies agreed within 0.13 meV per atom in nine of ten, but about one magnetic run in fifty ended in another state."}, "notes": ["A learned potential took the relaxation's first steps, and DFT finished it. No distortion of lower symmetry was looked for, except any that an order of spins or orbitals brings, so the crystal may be unstable against one.", "The hull is built from a list of measured and predicted phases of these elements, in the same method. Most of those were relaxed by a learned potential and then loosely by DFT, which in a few left the potential's cell as it was.", "In our tests the cohesive energies of 22 transition metals missed by 0.4 eV per atom on average, and a compound carries its elements' errors in proportion.", "The states at the Fermi level are averaged over about 0.1 eV.", "A label such as Ni1 counts that element's sites, in the structure's order.", "Our list of phases has no other structure of this formula, so none was compared.", "r²SCAN can give a metal moments that are too large, or that the real one lacks, and can choose the wrong order."], "values": {"formation_energy_eV_per_atom": -0.077, "energy_above_hull_meV_per_atom": 115, "cohesive_energy_eV_per_atom": 4.31, "band_gap_eV": 0.0, "states_at_fermi_level_per_eV_per_atom": 0.69, "unenhanced_sommerfeld_coefficient_mJ_per_K2_per_mol_of_atoms": 1.64, "density_g_per_cm3": 9.57, "volume_Å3_per_atom": 12.2, "magnetic_order": "antiferromagnetic", "kind_of_order_is_decided_in_this_method": true, "net_moment_μB_per_formula_unit": 0.0, "dimensions_of_bonding": 3, "is_polar": false, "nearest_neighbours_Å": {"Ni–As": 2.29, "Ni–Ni": 2.46, "Pd–As": 2.5}, "neighbours": {"Ni1": "2 As at 2.33 Å (180° apart), 4 Pd (2 at 2.60 and 2 at 2.71 Å) and 6 Ni (2 at 2.61, 2 at 2.75 and 2 at 2.89 Å)", "Ni2": "7 Ni at 2.46 to 2.75 Å, 1 As at 2.49 Å and 3 Pd (1 at 2.60, 1 at 2.61 and 1 at 2.62 Å) [1 more As at 3.08 Å]", "Ni3": "2 As at 2.29 and 2.32 Å, 6 Ni at 2.46 to 2.70 Å and 2 Pd at 2.65 and 2.69 Å", "Ni4": "3 As (1 at 2.30, 1 at 2.35 and 1 at 2.39 Å), 7 Ni at 2.47 to 2.89 Å and 3 Pd (1 at 2.68, 1 at 2.69 and 1 at 2.85 Å)", "Pd": "2 As at 2.50 and 2.87 Å, 10 Ni at 2.60 to 2.85 Å and 1 Pd at 2.89 Å [1 more As at 3.32 Å]", "As": "7 Ni at 2.29 to 2.49 Å and 2 Pd at 2.50 and 2.87 Å"}, "lowest_mixture_of_other_formulas": [{"formula": "Ni8Pd3As4", "space_group": "Fm-3m", "share_of_atoms": 0.606, "formation_energy_eV_per_atom": -0.267, "structure_is_from": "OQMD"}, {"formula": "Ni", "share_of_atoms": 0.313}, {"formula": "Pd3As", "space_group": "I-4", "share_of_atoms": 0.081, "formation_energy_eV_per_atom": -0.368, "structure_is_from": "the Materials Project"}], "energy_above_that_mixture_meV_per_atom": 115}, "structure": {"cell": {"a": 4.456, "b": 4.778, "c": 6.668, "alpha": 78.23, "beta": 75.14, "gamma": 84.35}, "sites": [["Ni", "1a", 0, 0, 0], ["Ni", "2i", 0.1487, 0.8392, 0.6123], ["Ni", "2i", 0.2869, 0.3429, 0.517], ["Ni", "2i", 0.3034, 0.469, 0.89], ["Pd", "2i", 0.4279, 0.026, 0.2195], ["As", "2i", 0.1527, 0.5948, 0.2182]], "relaxed_in": "r²SCAN", "before_relaxation": {"source": "a calculated one from the Alexandria database", "space_group": "P-1", "cell": {"a": 4.539, "b": 4.842, "c": 6.643, "alpha": 78.02, "beta": 74.86, "gamma": 85.71}, "sites": [["Ni", "1a", 0, 0, 0], ["Ni", "2i", 0.1426, 0.8274, 0.6177], ["Ni", "2i", 0.2971, 0.3316, 0.52], ["Ni", "2i", 0.3055, 0.4634, 0.8921], ["Pd", "2i", 0.4283, 0.0304, 0.2164], ["As", "2i", 0.1518, 0.5959, 0.2231]]}}, "notes_on_the_results": {"notes": ["Through its 1 to 3 As, each Ni shares edges with 0 to 2 Ni, and corners with 6 to 14 Ni (Ni–As–Ni 61 to 156°). That count leaves out Pd.", "The formation energy is relative to ferromagnetic fcc Ni, fcc Pd (ferromagnetic in r²SCAN, unlike the real metal; the moments lower that metal by about 10 meV per Pd atom) and black As (not its usual form)."]}, "run_times": {"relaxation_and_ground_state": ["The learned potential PET-OMat, first guess at the structure, which DFT may not use (11 atoms): 9 s on 4 vCPUs (AMD EPYC).", "r²SCAN single point (11 atoms, 72 k-points, spin-polarised): 59 s on 4 vCPUs (Intel Xeon).", "r²SCAN single point, 23 runs: from 16 s (11 atoms, 280 k-points, light settings) to 3.5 min (22 atoms, 360 k-points, spin-polarised) on 16 vCPUs (Intel Xeon), summing to 26 min.", "r²SCAN relaxation, 2 runs (spin-polarised): 2.2 min (11 atoms, 320 k-points, 8 steps) and 2.3 min (22 atoms, 168 k-points, 6 steps) on 16 vCPUs (Intel Xeon).", "r²SCAN single point with band energies, 2 runs (22 atoms, 360 k-points, bands at 233 k-points, spin-polarised): 4.3 to 4.4 min each on 16 vCPUs (Intel Xeon).", "Together these used 11 vCPU-hours."]}}